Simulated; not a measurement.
{"material": "amorphous Pb₅₀Zr₅₀ oxide", "nominal_atomic_percent": {"O": 60.0, "Pb": 20.0, "Zr": 20.0}, "how_its_cells_were_made": "The learned potential PET-MAD-S 1.6 cooled 6 melts of about 100 atoms (starting temperature 3700 to 4400 K) at 82 to 97 K/ps, with its pressure corrected to DFT's, to 45% of their starting temperature, and then to 300 K in a few ps. VASP, in r²SCAN+rVV10 without spin, then relaxed each glass's atoms and volume at 0 K. Springs kept the hot anions from pairing. So fast a quench leaves more disorder than a real glass has, and the composition may really crystallise or unmix.", "cell": "Number 1 of 6. One cell's values scatter about the glass's.", "atoms_in_the_cell": {"O": 60, "Pb": 20, "Zr": 20}, "structure": {"method": "A learned potential's quench, last relaxed in r²SCAN+rVV10 by our DFT code.", "cubic_cell_side_angstrom": 11.891, "positions_angstrom": {"O": [[3.24, 10.57, 1.94], [5.15, 8.59, 9.84], [4.33, 2.02, 8.36], [5.39, 1.37, 5.84], [4.43, 11.22, 7.61], [1.21, 7.79, 5.1], [6.12, 6.08, 11.57], [10.93, 5.77, 5.07], [7.56, 0.02, 7.19], [3.1, 7.86, 7.24], [5.77, 5.4, 2.15], [7.82, 10.11, 9.73], [0.63, 3.6, 0.74], [9.86, 6.81, 11.3], [4.57, 4.12, 10.39], [4.5, 3.48, 4.42], [8.1, 7.06, 9.05], [0.61, 5.84, 11.19], [4.56, 10.17, 4.61], [5.79, 9.18, 6.99], [10.31, 11.32, 8.92], [11.16, 4.85, 9.2], [0.67, 9.94, 11.57], [1.06, 7.94, 9.3], [9.29, 1.92, 8.53], [2.06, 3.21, 9.8], [6.84, 3.19, 8.61], [9.44, 3.32, 0.69], [7.54, 7.65, 2.99], [7.07, 0.87, 10.31], [0.75, 2.03, 3.72], [11.06, 6.02, 2.08], [10.93, 6.97, 7.66], [2.67, 10.22, 9.26], [5.26, 0.77, 1.76], [7.39, 9.62, 5.12], [11.17, 2.13, 10.53], [11.37, 0.5, 6.6], [4.16, 0.73, 10.54], [2.17, 3.4, 5.48], [1.02, 0.21, 9.32], [10.52, 8.64, 3.92], [0.22, 2.88, 7.73], [3.35, 1.15, 3.78], [7.48, 8.6, 0.15], [3.64, 3.21, 1.7], [2.35, 1.18, 6.88], [6.59, 0.02, 4.13], [3.12, 5.77, 0.62], [1.11, 7.68, 1.89], [4.06, 4.49, 7.17], [9.16, 4.7, 7.35], [10.97, 3.21, 5.62], [6.18, 3.0, 0.03], [0.34, 9.68, 7.43], [6.97, 2.82, 3.1], [10.57, 8.85, 9.94], [1.41, 4.86, 3.21], [4.76, 8.2, 1.73], [1.24, 5.67, 7.05]], "Pb": [[6.0, 10.33, 11.07], [9.11, 5.48, 1.12], [10.95, 3.9, 3.54], [2.88, 8.68, 0.55], [5.75, 8.13, 5.03], [8.57, 9.61, 3.27], [6.43, 4.71, 4.07], [11.07, 1.84, 0.9], [10.36, 10.44, 6.61], [7.92, 2.6, 6.72], [11.21, 8.8, 0.94], [8.82, 6.86, 6.84], [5.89, 6.4, 9.42], [8.75, 3.96, 9.63], [3.0, 5.12, 9.08], [3.0, 5.71, 5.55], [2.51, 10.9, 4.05], [3.22, 0.86, 0.79], [5.52, 10.45, 2.47], [7.57, 1.75, 1.1]], "Zr": [[0.55, 10.04, 9.58], [8.66, 8.37, 10.41], [6.05, 11.14, 6.02], [4.77, 4.52, 0.53], [1.26, 5.6, 1.26], [5.55, 2.33, 9.98], [11.31, 1.26, 8.64], [1.06, 7.8, 7.11], [6.39, 7.26, 1.38], [2.53, 3.06, 3.41], [0.68, 1.93, 5.81], [8.31, 0.07, 9.0], [0.44, 3.79, 10.56], [11.35, 6.84, 9.8], [11.28, 4.72, 7.01], [4.17, 9.24, 8.21], [11.72, 7.15, 3.82], [3.88, 2.58, 6.47], [3.06, 0.39, 8.76], [5.45, 1.59, 3.69]]}}, "density": {"method": "The volume that VASP's r²SCAN+rVV10 gave after the learned potential's quench.", "known_error": "It was 4% from the measured density (root mean square) in 45 oxide glasses and dense films.", "g_per_cm3": 6.84}, "thermal_conductivity": {"method": "Calculated by the harmonic theory of Allen and Feldman, in r²SCAN+rVV10 without spin, by our plane-wave PAW DFT code. That relaxed the cell's atoms again at its volume, to 0.003 eV/Å, and found its force constants by perturbation theory, at 500 eV and Γ. They were interpolated to 4×4×4 wavevectors, with the long-ranged forces of the Born charges. A mode's diffusivity sums its couplings to the others by the heat flux, and we gave that sum's delta function a Gaussian's standard deviation of 0.9 meV, which is four spacings of the lower half of the modes. The modes have Bose–Einstein statistics, and the structure is frozen at every temperature. Anharmonicity, the long free paths of sound waves, any electrons' heat and a film's interfaces are left out.", "known_error": "It usually reads low, and it failed its check on films. For about 55 bulk oxide glasses at room temperature, it gave a median 0.8 of the measured value, and 0.65 to 1.1 for eight in ten. About a quarter of those were measured as diffusivities, which we multiplied by our own heat capacities. For 19 oxide and nitride films the median was 0.8 too, but that range was 0.5 to 1.6, and it predicted the changes between one laboratory's films no better than assuming none. In–Zn and In–Ga–Zn oxides read 0.45 to 0.75, and no oxide of Hf or Zr could be checked. Other temperatures are nearly unchecked, and the cold values can be much lower still, as Si₃N₄'s was at 100 K.", "at_300_k_w_per_m_k": 0.518, "along_x_y_and_z_at_300_k_w_per_m_k": [0.507, 0.523, 0.524], "by_temperature_w_per_m_k": {"100 K": 0.266, "150 K": 0.364, "200 K": 0.435, "250 K": 0.484, "300 K": 0.518, "400 K": 0.559, "500 K": 0.581, "600 K": 0.594}}, "dielectric_response": {"method": "Perturbation theory in r²SCAN+rVV10 by our DFT code, on a shifted 2×2×2 mesh, with the ions' part from the harmonic modes at Γ. One soft mode can dominate that part in a cell.", "known_error": "These weren't themselves checked against measurements. In 356 oxide cells both constants were a median 2% above those of a method in VASP, whose static constant erred by about 25% against measured oxides. That one was 1.6 to 1.8 times too high for five of nine films with much La or Zr, and only 0.4 to 0.6 of the four highest measured constants, those of Nb₂O₅, SrTa₂O₆, LaLuO₃ and a bismuth borate.", "electronic_dielectric_constant": 4.77, "static_dielectric_constant": 22.1, "mean_born_charges_e": {"O": -2.63, "Pb": 2.87, "Zr": 5.03}}, "run_times": ["r²SCAN+rVV10 relaxation, perturbation theory with a field and Allen–Feldman sums in our DFT code (100 atoms): 931 s on 16 vCPUs (AMD EPYC)."]}